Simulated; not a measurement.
{"formula": "CaCl2·2H2O", "space_group": "Pbcn", "property": "Seebeck coefficient against doping and temperature", "of": {"carriers": "holes"}, "method": {"name": "Boltzmann equation at a constant relaxation time, on HSE06's bands with spin–orbit coupling, as our own script fitted them to its levels and r²SCAN's", "program": "The DFT code and BoltzTraP2 26.3.1", "known_error": "In our only tests with gaps over 1 eV in r²SCAN, on three oxides and TiCoSb, whose gaps reach 2.2 eV, it fell short of all 14 measured coefficients, typically by a third. Our checks add no k-points between the lines that a note describes, so a value can occasionally be off by several times what they show, above all where many bands cross near an edge, as in a supercell."}, "notes": ["Each mass is that of one parabolic band with as many holes and the same conductivity or Seebeck coefficient.", "While one sign of carrier conducts, the coefficient depends on how the relaxation time changes with energy, and not on its length. The second set of values has scattering in proportion to the density of states, which in doped crystals missed measurements by more, nearly always falling short, and sometimes had the wrong sign.", "Doping only moves the Fermi level in the static crystal's bands, which is crude at 10²¹ per cm³. Phonon drag and polarons are left out, and whether the crystal can be so doped or so heated isn't calculated.", "The remaining notes are on the crystal's structure and ground state.", "A real form can lie above another if it is made at high pressure or temperature. DFT can also misrank two forms, as r²SCAN puts rutile above anatase, and hcp Co above bcc.", "The gap in r²SCAN+rVV10 is typically 20 to 30% too narrow, by our tests."], "caution": "Some of these results are doubtful; see the notes after them.", "values": {"net_doping_per_cm3": [1e+18, 1e+19, 1e+20, 1e+21], "seebeck_coefficient_microvolt_per_K": {"300 K": [785, 586, 388, 190], "600 K": [820, 622, 423, 221], "900 K": [832, 633, 434, 232]}, "seebeck_coefficient_with_scattering_by_density_of_states_microvolt_per_K": {"300 K": [782, 584, 386, 198], "600 K": [830, 632, 433, 232], "900 K": [839, 641, 442, 240]}, "seebeck_coefficient_by_axis_microvolt_per_K": {"a": {"300 K": [727, 528, 330, 129], "600 K": [794, 595, 397, 203], "900 K": [862, 664, 466, 275]}, "b": {"300 K": [788, 590, 391, 193], "600 K": [821, 622, 424, 222], "900 K": [831, 632, 434, 231]}, "c": {"300 K": [null, null, null, null], "600 K": [null, null, null, null], "900 K": [null, null, null, null]}}, "conductivity_over_relaxation_time_1e18_per_ohm_m_s": {"300 K": [0.0085, 0.085, 0.85, 8.4], "600 K": [0.0075, 0.075, 0.75, 7.3], "900 K": [0.0063, 0.063, 0.62, 6.0]}, "conductivity_over_relaxation_time_by_axis_1e18_per_ohm_m_s": {"a": {"300 K": [0.00087, 0.0086, 0.085, 0.69], "600 K": [0.00052, 0.0052, 0.051, 0.45], "900 K": [0.00043, 0.0043, 0.043, 0.41]}, "b": {"300 K": [0.024, 0.24, 2.4, 24], "600 K": [0.022, 0.22, 2.2, 21], "900 K": [0.018, 0.18, 1.8, 18]}, "c": {"300 K": [null, null, null, null], "600 K": [null, null, null, null], "900 K": [null, null, null, null]}}, "fermi_level_below_the_valence_band_top_eV": {"300 K": [-0.18, -0.12, -0.06, 0.01], "600 K": [-0.4, -0.28, -0.16, -0.03], "900 K": [-0.63, -0.45, -0.27, -0.09]}, "conductivity_mass_in_electron_masses": {"300 K": [3.3, 3.3, 3.3, 3.4], "600 K": [3.8, 3.8, 3.8, 3.9], "900 K": [4.5, 4.5, 4.5, 4.7]}, "seebeck_mass_in_electron_masses": {"300 K": [9.6, 9.5, 9.5, 8.8], "600 K": [6.3, 6.3, 6.2, 5.7], "900 K": [4.6, 4.6, 4.5, 4.2]}, "highest_power_factor_over_relaxation_time_1e10_W_per_m_K2_s": {"300 K": 30, "600 K": 36, "900 K": 32}, "doping_at_that_power_factor_per_cm3": {"300 K": 1e+21, "600 K": 1e+21, "900 K": 1e+21}, "seebeck_coefficient_at_that_power_factor_microvolt_per_K": {"300 K": 190, "600 K": 221, "900 K": 232}, "gap_of_these_bands_eV": 6.87}, "structure": {"cell": {"a": 5.85, "b": 7.326, "c": 11.83}, "sites": [["Ca", "4c", 0, 0.2389, 0.25], ["O", "8d", 0.2258, 0.2809, 0.611], ["H", "8d", 0.0795, 0.2172, 0.6123], ["H", "8d", 0.2695, 0.1508, 0.0405], ["Cl", "8d", 0.218, 0.0337, 0.8693]], "relaxed_in": "r²SCAN+rVV10", "starting_structure": "a measured one from the Crystallography Open Database"}, "ground_state": {"method": "r²SCAN+rVV10", "program": "dft", "energy_above_hull_meV_per_atom": 18, "magnetic_order": "none"}, "notes_on_the_results": {"notes": ["The bands are r²SCAN's, corrected by a fit to HSE06's own levels at 35 k-points. Near the edges the fit misses a point that is left out of it by about 3 meV, on average.", "The bands have a gap of 6.87 eV, against a gap of 6.08 eV in r²SCAN with spin–orbit coupling.", "Within 0.3 eV of their top, the valence bands have maxima at Γ (one valley), at the zone-boundary point k = (0, 0, 0.5) (one valley, 0.01 eV lower), at the zone-boundary point k = (0.5, 0, 0.5) (one valley, shared by 2 bands, 0.03 eV lower), at Γ (one valley, 0.28 eV lower) and further off at other points. Here k is in the reciprocal axes of the conventional cell. Valleys with a barrier of under 15 meV between them count as one. Where two bands cross, the interpolation can make the crossing look like a valley.", "The sums count the calculated bands' states within 1.2 eV of the band edges, with BoltzTraP2's limit on the Fermi function's argument (fd._FD_XMAX) set to 60. For the second set, our script finds the mean squared velocity at each energy in bins of 0.005 meV, on up to eight randomly shifted k-meshes.", "BoltzTraP2 interpolated the bands from 432 k-points that symmetry leaves distinct, and misses further points near the edges by about 1 meV. The crystal's lattice planes lie up to 11.8 Å apart, so each k-point near a band edge was put on a line of 16 across the zone, at right angles to those planes. As a check, the sums were repeated with lines of half as many, and with a Fourier series that is smoother from one line to the next, each time with other random shifts. That changes the given tables of Seebeck coefficients and conductivities by 3% or less, with a coefficient's size taken as at least 86 μV/K and at most 500. The values along an axis are null wherever it conducts under 2% as well as the best, since the fit's errors of a few meV can exceed the bands' own dispersion along it.", "The values without an axis are for grains of all orientations side by side. It can conduct under 5% as well along a and along c as it does at best, so the coefficient there is of little use.", "The highest power factor is sought among the dopings of 10¹⁷ to 10²¹ per cm³ that give the coefficient the carriers' own sign, and leave the Fermi level within 0.5 eV of the gap. At 300, 600 and 900 K it is still rising at one of those limits.", "The remaining notes are on the crystal's structure and ground state.", "The crystal lies 18 meV per atom above another structure of this formula, one built by analogy with a form of SrO₂H₄Cl₂, in space group C2/c."]}, "run_times": {"this_property": ["r²SCAN single point (36 atoms, 16 k-points): 17 s on 4 vCPUs (AMD EPYC).", "r²SCAN single point (36 atoms, 80 k-points): 10 s on 16 vCPUs (AMD EPYC).", "r²SCAN single point with band energies, 2 runs (36 atoms, 16 k-points): 9 s (bands at 12 k-points) and 13 s (bands at 59 k-points) on 16 vCPUs (AMD EPYC).", "r²SCAN+SOC single point with band energies, 4 runs (36 atoms, 16 k-points): from 18 s (bands at 5 k-points) to 4.9 min (bands at 86 k-points) on 16 vCPUs, summing to 6.1 min.", "Gaussian-process model of a hybrid's correction to the bands, 3 runs: 1 to 2 s each on 4 vCPUs (AMD EPYC), summing to 4 s.", "HSE06+SOC single point with band energies, 3 runs (36 atoms, 8 k-points, light settings): from 68 s (bands at 9 k-points) to 2.9 min (bands at 12 k-points) on 32 vCPUs, summing to 6.5 min.", "r²SCAN+SOC single point with band energies, 4 runs (36 atoms, 16 k-points): from 73 s to 15 min (both of those: bands at 84 k-points) on 16 vCPUs (Intel Xeon), summing to 31 min.", "BoltzTraP2, band interpolation and Boltzmann transport, 3 runs (36 atoms, 25 bands): from 21 s (432 irreducible k-points) to 34 s (234 irreducible k-points) on 4 vCPUs (AMD EPYC), summing to 86 s.", "BoltzTraP2, band interpolation and search for valleys (36 atoms, 25 bands, 103 irreducible k-points): 3 s on 4 vCPUs (AMD EPYC).", "Together these used 14 vCPU-hours."]}}